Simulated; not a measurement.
{"formula": "CeS2I2", "space_group": "P-1", "property": "orbital make-up of the electronic states", "method": {"name": "r²SCAN+rVV10, with Löwdin's projections of the states", "program": "our DFT code", "known_error": "In our tests on 61 crystals, our DFT code and VASP agreed within 0.05 eV on a centre and 1 point on a share nine times in ten, but another choice of orbitals often changes a share by 10 to 60% of itself, and typically moves a centre by 0.1 eV, or by 0.3 for an early metal's d and 0.7 for a metal's p."}, "notes": ["Our DFT code projects the states on free atoms' orbitals, made orthogonal by Löwdin's method, and our own script averages over energy, so counts and shares are approximate.", "A shell's centre is the mean energy of the middle 80% of its filled states, over all its element's atoms, and its marks are the means around their 10% and 90% points. Its count includes its share of the bonds, so a formally empty shell has one too.", "Energies are from the valence-band top, and states are counted down to −12 eV, or −17 for Ce 5d, S 3p and I 5p. A shell may have gaps between its marks, so its centre is a mean and needn't be a level. Weight in a distant band can pull a mark far out, and the centre too.", "The shares of the highest filled and the lowest empty state are means over any states that are degenerate with them. Those within 0.3 eV can differ, since a flatter band nearby can outweigh that state.", "The rest of the states lies in shells that aren't named, such as most elements' outer s, or in no orbital, as between the atoms. Most metals' empty p shells aren't projected on, so their neighbours' counts and shares take in part of that weight.", "The d shell of Ce is wide enough to take in part of the neighbours' states, so its weight in the filled states can be too high.", "These states are calculated without spin–orbit coupling, which would split Ce 4f and I 5p.", "The remaining notes are on the crystal's structure and ground state.", "r²SCAN leaves the 4f electron of trivalent Ce at the Fermi level, which can make an insulator a metal. A partly filled 4f shell has several states in r²SCAN, and a calculation can end in one that is up to 0.1 eV per atom above the lowest."], "caution": "The crystal's structure or ground state is in some doubt; see the notes after the results.", "structure": {"cell": {"a": 7.541, "b": 7.575, "c": 8.029, "alpha": 65.99, "beta": 61.47, "gamma": 60.29}, "sites": [["Ce", "2i", 0.1448, 0.1421, 0.0018], ["S", "2i", 0.1424, 0.0468, 0.7033], ["S", "2i", 0.293, 0.7849, 0.8762], ["I", "2i", 0.0421, 0.4172, 0.2621], ["I", "2i", 0.4193, 0.7927, 0.2675]], "relaxed_in": "r²SCAN+rVV10", "starting_structure": "a calculated one from the Alexandria database"}, "values": {"filled_shells": {"Ce 5d": {"electrons_per_atom": 2.2, "centre_eV": null, "lower_mark_eV": null, "upper_mark_eV": -0.9}, "Ce 4f": {"electrons_per_atom": 1.1, "centre_eV": -0.79, "lower_mark_eV": -2.3, "upper_mark_eV": -0.1}, "S 3p": {"electrons_per_atom": 4.1, "centre_eV": -2.78, "lower_mark_eV": null, "upper_mark_eV": -0.4}, "I 5p": {"electrons_per_atom": 5.2, "centre_eV": -1.64, "lower_mark_eV": -2.7, "upper_mark_eV": -0.7}}, "shares_within_0.3_eV_of_the_valence_band_top_percent": {"S 3p": 58, "Ce 4f": 27, "I 5p": 10, "Ce 5d": 4, "the rest": 1}, "shares_within_0.3_eV_of_the_conduction_band_bottom_percent": {"Ce 4f": 95, "I 5p": 2, "S 3p": 1, "Ce 5d": 1}, "shares_of_the_highest_filled_state_percent": {"S 3p": 49, "Ce 4f": 34, "I 5p": 13, "Ce 5d": 2, "the rest": 1}, "shares_of_the_lowest_empty_state_percent": {"Ce 4f": 98, "Ce 5d": 1, "S 3p": 1, "the rest": 1}}, "ground_state": {"method": "r²SCAN+rVV10", "program": "our DFT code", "energy_above_hull_meV_per_atom": 12, "magnetic_order": "none"}, "notes_on_the_results": {"notes": ["Part of Ce 5d lies far down, among the s bands, which pull its lower mark down to −11.7 eV, and can pull its centre too, which comes out at −3.28 eV, so neither is given as a value.", "Part of S 3p lies far down, among the s bands, which pull its lower mark down to −5.2 eV, so that isn't given as a value.", "The remaining notes are on the crystal's structure and ground state.", "At its size, the gap in r²SCAN+rVV10 is typically 20 to 40% too narrow, by our tests, and can be under half the real one.", "Its Ce comes out tetravalent, with no moment, which is doubtful in a compound without N, O, F or Cl: in our tests Ce was trivalent in all 30 such compounds that had a gap and a measured structure, though most of their formulas ask for that. So the real crystal, if it exists, may have moments on Ce, and then a narrower gap or none, whatever the method's usual error."]}, "run_times": {"this_property": ["Our DFT code, r²SCAN+rVV10 single point with density of states (10 atoms, 5×5×5 k-mesh, 720-point k-mesh for the density of states): 2.2 min on 16 vCPUs (Intel Xeon)."]}}